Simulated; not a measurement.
{"formula": "Sr4ZnRe2O12", "space_group": "R-3m", "property": "Seebeck coefficient against doping and temperature", "of": {"carriers": "holes"}, "method": {"name": "Boltzmann equation at a constant relaxation time, on HSE06's bands with spin–orbit coupling, as our own script fitted them to its levels and r²SCAN's", "program": "The DFT code and BoltzTraP2 26.3.1", "known_error": "In our only tests with gaps over 1 eV in r²SCAN, on three oxides and TiCoSb, whose gaps reach 2.2 eV, it fell short of all 14 measured coefficients, typically by a third."}, "notes": ["BoltzTraP2 interpolated the bands from 104 k-points that symmetry leaves distinct, and misses further points near the edges by about 2 meV.", "Each mass is that of one parabolic band with as many holes and the same conductivity or Seebeck coefficient.", "The values without an axis are for grains of all orientations side by side.", "While one sign of carrier conducts, the coefficient depends on how the relaxation time changes with energy, and not on its length. The second set of values has scattering in proportion to the density of states, which in doped crystals missed measurements by more, nearly always falling short, and sometimes had the wrong sign.", "Doping only moves the Fermi level in the static crystal's bands, which is crude at 10²¹ per cm³. Phonon drag and polarons are left out, and whether the crystal can be so doped or so heated isn't calculated.", "The remaining notes are on the crystal's structure and ground state.", "The gap of an oxide of Zn, Cd, In or tetravalent Sn in r²SCAN is often half the real one."], "caution": "Some of these results are doubtful; see the notes after them.", "values": {"net_doping_per_cm3": [1e+18, 1e+19, 1e+20, 1e+21], "seebeck_coefficient_microvolt_per_K": {"300 K": [768, 570, 372, 177], "600 K": [817, 619, 420, 220], "900 K": [842, 643, 445, 245]}, "seebeck_coefficient_with_scattering_by_density_of_states_microvolt_per_K": {"300 K": [757, 558, 362, 178], "600 K": [825, 626, 428, 230], "900 K": [841, 643, 444, 243]}, "seebeck_coefficient_by_axis_microvolt_per_K": {"a": {"300 K": [782, 584, 386, 190], "600 K": [828, 629, 430, 230], "900 K": [849, 650, 452, 251]}, "c": {"300 K": [725, 526, 327, 125], "600 K": [761, 562, 364, 160], "900 K": [789, 590, 392, 191]}}, "conductivity_over_relaxation_time_1e18_per_ohm_m_s": {"300 K": [0.0096, 0.096, 0.95, 9.3], "600 K": [0.0085, 0.085, 0.85, 8.3], "900 K": [0.0075, 0.075, 0.75, 7.3]}, "conductivity_over_relaxation_time_by_axis_1e18_per_ohm_m_s": {"a": {"300 K": [0.011, 0.11, 1.1, 11], "600 K": [0.011, 0.11, 1.1, 11], "900 K": [0.0099, 0.099, 0.98, 9.7]}, "c": {"300 K": [0.0069, 0.069, 0.68, 5.7], "600 K": [0.0041, 0.041, 0.4, 3.5], "900 K": [0.0028, 0.028, 0.27, 2.4]}}, "fermi_level_below_the_valence_band_top_eV": {"300 K": [-0.17, -0.12, -0.05, 0.02], "600 K": [-0.39, -0.27, -0.15, -0.02], "900 K": [-0.62, -0.45, -0.27, -0.08]}, "conductivity_mass_in_electron_masses": {"300 K": [2.9, 2.9, 3.0, 3.0], "600 K": [3.3, 3.3, 3.3, 3.4], "900 K": [3.8, 3.8, 3.8, 3.9]}, "seebeck_mass_in_electron_masses": {"300 K": [8.4, 8.4, 8.4, 7.8], "600 K": [6.1, 6.1, 6.1, 5.7], "900 K": [4.9, 4.9, 4.9, 4.7]}, "highest_power_factor_over_relaxation_time_1e10_W_per_m_K2_s": {"300 K": 29, "600 K": 40, "900 K": 43}, "doping_at_that_power_factor_per_cm3": {"300 K": 1e+21, "600 K": 1e+21, "900 K": 1e+21}, "seebeck_coefficient_at_that_power_factor_microvolt_per_K": {"300 K": 177, "600 K": 220, "900 K": 245}, "gap_of_these_bands_eV": 3.24}, "structure": {"cell": {"a": 5.545, "c": 26.838}, "sites": [["Sr", "6c", 0, 0, 0.1318], ["Sr", "6c", 0, 0, 0.2922], ["Zn", "3a", 0, 0, 0], ["Re", "6c", 0, 0, 0.4213], ["O", "18h", 0.1582, 0.8418, 0.6227], ["O", "18h", 0.1622, 0.8378, 0.4566]], "relaxed_in": "r²SCAN", "starting_structure": "a calculated one from the Materials Cloud three-dimensional crystals database, as copied in the data set Massive Atomic Diversity"}, "ground_state": {"method": "r²SCAN", "program": "dft", "energy_above_hull_meV_per_atom": 7, "magnetic_order": "none"}, "notes_on_the_results": {"notes": ["The bands are r²SCAN's, corrected by a fit to HSE06's own levels at 47 k-points. Near the edges the fit misses a point that is left out of it by about 10 meV, on average.", "The bands have a gap of 3.24 eV, against a gap of 2.27 eV in r²SCAN with spin–orbit coupling.", "Within 0.3 eV of their top, the valence bands have maxima at the zone-boundary point k = (0, 0, 1.5) (one valley), at Γ (one valley), at the zone-boundary point k = (0, 0, 1.5) (one valley, 0.03 eV lower), at a point near k = (0, 0, 0.93) (2 valleys, 0.06 eV lower) and further off at other points. Here k is in the reciprocal axes of the conventional cell. Near the valence band's top the fit misses one of HSE06's own levels by 47 meV, so a valley there may be only the fit's, and the holes' masses and coefficients may be well off. Valleys with a barrier of under 15 meV between them count as one.", "The highest power factor is sought among the dopings of 10¹⁷ to 10²¹ per cm³ that give the coefficient the carriers' own sign, and leave the Fermi level within 0.5 eV of the gap. At 300, 600 and 900 K it is still rising at one of those limits."]}, "run_times": {"this_property": ["r²SCAN+SOC single point with band energies, 4 runs (19 atoms, 32 k-points): from 8 s (bands at 5 k-points) to 42 s (bands at 97 k-points) on 16 vCPUs (AMD EPYC), summing to 79 s.", "Gaussian-process model of a hybrid's correction to the bands, 4 runs: 1 to 2 s each on 4 vCPUs (AMD EPYC), summing to 6 s.", "HSE06+SOC single point with band energies, 4 runs (19 atoms, 25 k-points, light settings): from 67 s (bands at 9 k-points) to 3.9 min (bands at 12 k-points) on 32 vCPUs, summing to 8.0 min.", "BoltzTraP2, band interpolation and Boltzmann transport (19 atoms, 19 bands, 104 irreducible k-points): 5 s on 4 vCPUs (AMD EPYC).", "BoltzTraP2, band interpolation and search for valleys (19 atoms, 19 bands, 104 irreducible k-points): 3 s on 4 vCPUs (AMD EPYC).", "Together these used 4.6 vCPU-hours."]}}